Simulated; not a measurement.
{"formula": "CdZnTe2", "space_group": "Cm", "property": "self-trapping of a carrier as a small polaron", "of": {"carrier": "electron"}, "method": {"name": "r²SCAN+rVV10 supercell at one k-point, searched from several distortions in PBEsol, with the carrier's self-interaction avoided by taking its energy from an orbital of the distorted, neutral cell and its forces from a run with a twentieth of it", "program": "VASP 6.6.1, with our DFT code for the permittivities", "known_error": "In 34 cases in oxides and halides, of which only three were free holes, it agreed with measurement on whether a carrier traps itself."}, "notes": ["A starting distortion around a single atom was calculated for Zn and Cd, and for no other element.", "Only a few of the crystal's bonds and sites were distorted, so a trap elsewhere isn't ruled out.", "The values leave out spin–orbit coupling.", "The remaining notes are on the crystal's structure and ground state.", "The gap in r²SCAN+rVV10 is typically 20 to 30% too narrow, by our tests.", "With spin–orbit coupling a gap in r²SCAN+rVV10 is usually too narrow, so it needn't be nearer the real one than the gap without."], "caution": "Some of these results are doubtful; see the notes after them.", "structure": {"cell": {"a": 14.74, "b": 4.433, "c": 7.747, "beta": 99.74}, "sites": [["Cd", "2a", 0, 0, 0], ["Cd", "2a", 0.2449, 0, 0.7371], ["Zn", "2a", 0.4938, 0, 0.4858], ["Zn", "2a", 0.7488, 0, 0.2468], ["Te", "2a", 0.1938, 0, 0.0712], ["Te", "2a", 0.4383, 0, 0.7911], ["Te", "2a", 0.6753, 0, 0.5347], ["Te", "2a", 0.9306, 0, 0.3174]], "relaxed_in": "r²SCAN+rVV10", "starting_structure": "a calculated one from the Alexandria database"}, "values": {"trapping_energy_eV": 0.0}, "ground_state": {"method": "r²SCAN+rVV10", "program": "our DFT code", "energy_above_hull_meV_per_atom": 8, "magnetic_order": "none"}, "notes_on_the_results": {"notes": ["The supercell has 48 atoms, and its images lie 11.8 Å apart. In that cell, at one mean-value k-point, away from Γ, VASP relaxed four starting distortions with PBEsol, in which none bound the electron, and then the likeliest of them with r²SCAN+rVV10. In r²SCAN+rVV10, at that k-point, the undistorted cell's lowest empty orbital is 40% on Te, 39% on Zn and 21% on Cd, counting only what lies within spheres about the atoms, which would miss much of it if it is s-like.", "No self-trapped electron was found. From the likeliest starting structure it spread too far to count as localised in both functionals, even when the forces that it exerts on the atoms were artificially increased. So the trapping energy is given as 0. A large polaron, wider than the cell, isn't ruled out.", "Another form of this crystal is 4 meV per atom lower, so this one may be unstable to a distortion that this supercell can't hold."]}, "run_times": {"this_property": ["Our DFT code, r²SCAN single point, 2 runs (8 atoms): 8 s (36 k-points) and 20 s (160 k-points) on 4 vCPUs (AMD EPYC).", "Our DFT code, r²SCAN single point with band energies, 2 runs (8 atoms, 36 k-points): 9 s (bands at 11 k-points) and 29 s (bands at 100 k-points) on 4 vCPUs (AMD EPYC).", "Our DFT code, r²SCAN DFPT Γ-point phonons, permittivity and Born charges with their ground state (8 atoms, 96 k-points, 432-point k-mesh for the density and further k-points of its own for the field's response): 3.7 min on 16 vCPUs (AMD EPYC).", "pydefect, finite-size charge corrections: 3 s on 4 vCPUs (AMD EPYC)."]}}